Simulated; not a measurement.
{"formula": "ScZr6In", "space_group": "P4/mmm", "property": "surface energy and work function", "of": {"face": "(1 0 1)", "termination": "half a plane of ZrIn, with 2 Zr at 1.01 Å beneath it as cut"}, "method": {"name": "r²SCAN on a slab", "program": "dft", "known_error": "In our r²SCAN tests, work functions were 0.2 eV too low on average and up to 0.7 (37 faces of 16 crystals), and five elements' mean surface energies within 21% of measurement; compounds' are untested."}, "notes": ["The surface stress is rough: in our test on one face of a metal, it went from 0.8 to 1.9 N/m with the mesh and the thickness.", "The cut leaves half of one plane on each side, and a face that ends in a whole plane can have very different values.", "The cut breaks 21.9 Zr–Zr (3.18 to 3.21 Å), 13.2 Zr–In (3.18 Å) and 8.8 Sc–Zr (3.18 to 3.21 Å) bonds per nm², for the two new faces together.", "The slab is bare and stoichiometric. A learned potential (PET-OMat) chose its cut and starting positions, from which r²SCAN relaxed it. A reconstruction may have been missed, and no other thickness was tried."], "caution": "Some of these results are doubtful; see the notes after them.", "values": {"surface_energy_J_per_m2": 1.79, "work_function_eV": 3.63, "tensile_surface_stress_averaged_over_directions_N_per_m": 1.3, "outer_atoms_move_out_from_slab_middle_A": {"Zr": -0.34, "In": -0.24}}, "structure": {"cell": {"a": 4.496, "c": 9.094}, "sites": [["Sc", "1a", 0, 0, 0], ["Zr", "1c", 0.5, 0.5, 0], ["Zr", "1d", 0.5, 0.5, 0.5], ["Zr", "4i", 0, 0.5, 0.2519], ["In", "1b", 0, 0, 0.5]], "relaxed_in": "r²SCAN", "starting_structure": "a calculated one from the Alexandria database", "slab": {"atoms": 48, "thickness_A": 12.1, "surface_cell": {"a": 8.99, "b": 10.14, "gamma": 90.0}}}, "ground_state": {"method": "r²SCAN", "program": "dft", "energy_above_hull_meV_per_atom": 56, "magnetic_order": "none"}, "notes_on_the_results": {"notes": ["Relaxing forms new Zr–Zr bonds of 3.28 Å in place of severed ones.", "It moves Zr atoms by up to 1.0 Å, so the values are of a face that has rearranged, and may no longer end as it was cut.", "Another cut of this face gives 1.81 J/m², as the mean of its two sides.", "Another cut of this face gives 1.76 J/m², as the mean of its two sides.", "Another cut of this face gives 1.79 J/m², as the mean of its two sides."]}, "run_times": {"this_property": ["The learned potential PET-OMat, first guess at the structure, which DFT may not use (8 atoms): 12 s on 4 vCPUs (AMD EPYC).", "The learned potential PET-OMat, screening and relaxations of candidate slabs, 3 runs (at most 112 atoms): from 24 s (1 face) to 2.7 min (13 faces) on 16 vCPUs (AMD EPYC), summing to 3.8 min.", "r²SCAN relaxation in a fixed cell, 6 runs (cell with vacuum): from 33 s (24 atoms, 36 k-points, 5 steps) to 2.0 min (24 atoms, 36 k-points, 6 steps) on 16 vCPUs, summing to 8.6 min.", "r²SCAN single point, 8 runs: from 10 s (8 atoms, 1,352 k-points) to 1.8 min (24 atoms, 78 k-points, cell with vacuum) on 16 vCPUs, summing to 8.4 min.", "r²SCAN single point, 2 runs (8 atoms): 52 s (1,170 k-points) and 85 s (1,326 k-points) on 4 vCPUs (Intel Xeon).", "Together these used 5.7 vCPU-hours.", "These runs were for 6 cuts of its faces together."]}}